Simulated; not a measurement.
{"formula": "W3MoTe2Se4S2", "space_group": "P3m1", "property": "surface energy and work function", "of": {"face": "(0 0 0 1)", "terminations": ["S, with W at 1.51 Å, S at 3.03 Å, Se at 6.20 Å and Mo at 7.85 Å beneath it as cut", "Se, with W at 1.66 Å, Se at 3.32 Å and Te at 6.71 Å beneath it as cut"]}, "method": {"name": "r²SCAN+rVV10 on a slab", "program": "dft", "known_error": "In our r²SCAN tests, work functions were 0.2 eV too low on average and up to 0.7 (37 faces of 16 crystals), and five elements' mean surface energies within 21% of measurement; compounds' are untested."}, "notes": ["The surface stress is rough: in our test on one face of a metal, it went from 0.8 to 1.9 N/m with the mesh and the thickness.", "Layers, chains or molecules can stay where they began, with forces under the limit, so the outer atoms' moves are unsure.", "The cut breaks no bond between nearest neighbours.", "The slab's two sides differ, so its energy and stress are their means, and any pair of numbers is in the order of the terminations.", "The slab is bare and stoichiometric. A learned potential (PET-OMat) chose its cut, and r²SCAN+rVV10 relaxed it from the crystal's own positions, with its middle held. A reconstruction may have been missed, and no other thickness was tried.", "The values leave out spin–orbit coupling."], "caution": "The crystal's structure or ground state is in some doubt; see the notes after the results.", "values": {"mean_surface_energy_J_per_m2": 0.19, "cleavage_energy_meV_per_A2": 23.8, "work_function_eV": [4.9, 4.61], "mean_tensile_surface_stress_averaged_over_directions_N_per_m": 0.0, "outer_atoms_move_out_from_slab_middle_A": [{"S": 0.01}, {"Se": 0.01}]}, "structure": {"cell": {"a": 3.32, "c": 26.539}, "sites": [["W", "1a", 0, 0, 0], ["W", "1a", 0, 0, 0.4995], ["W", "1b", "1/3", "2/3", 0.7611], ["Mo", "1b", "1/3", "2/3", 0.2387], ["Te", "1b", "1/3", "2/3", 0.4282], ["Te", "1b", "1/3", "2/3", 0.5707], ["Se", "1a", 0, 0, 0.1764], ["Se", "1a", 0, 0, 0.3009], ["Se", "1a", 0, 0, 0.6986], ["Se", "1a", 0, 0, 0.8236], ["S", "1b", "1/3", "2/3", 0.0571], ["S", "1b", "1/3", "2/3", 0.9429]], "relaxed_in": "r²SCAN+rVV10", "starting_structure": "a calculated one from the Alexandria database", "slab": {"atoms": 12, "thickness_A": 26.5, "surface_cell": {"a": 3.32, "b": 3.32, "gamma": 120.0}}}, "ground_state": {"method": "r²SCAN+rVV10", "program": "dft", "energy_above_hull_meV_per_atom": 66, "magnetic_order": "none"}, "notes_on_the_results": {"notes": ["The slab has a gap of 0.20 eV, at whose middle the Fermi level is taken.", "Another cut of this face gives 0.19 J/m², as the mean of its two sides.", "The remaining notes are on the crystal's structure and ground state.", "The crystal's relaxation moved far from the starting structure.", "In r²SCAN+rVV10, a gap as narrow as this crystal's is often half the real one, or less.", "Spin–orbit coupling takes the ground state's density of states at the Fermi level from 0.00 to 0.03 per eV per atom."]}, "run_times": {"this_property": ["The learned potential PET-OMat, first guess at the structure, which DFT may not use (12 atoms): 9 s on 4 vCPUs (Intel Xeon).", "The learned potential PET-OMat, screening and relaxations of candidate slabs (at most 112 atoms, 14 faces): 2.3 min on 16 vCPUs (Intel Xeon).", "r²SCAN+rVV10 relaxation in a fixed cell, 2 runs (12 atoms, 121 k-points, cell with vacuum, 4 steps): 7 to 20 s each on 16 vCPUs.", "r²SCAN+rVV10 single point, 3 runs (12 atoms): from 7 s (289 k-points, cell with vacuum) to 14 s (867 k-points) on 16 vCPUs (AMD EPYC), summing to 29 s.", "r²SCAN+rVV10 single point with band energies, 2 runs (12 atoms, 289 k-points, bands at 19 k-points, cell with vacuum): 8 to 9 s each on 16 vCPUs (AMD EPYC).", "Together these used 57 vCPU-minutes.", "These runs were for 2 cuts of its faces together."]}}